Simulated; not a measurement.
{"formula": "Zr3Au4Zn2", "space_group": "C2/m", "property": "Mössbauer parameters", "of": {"nucleus": "197Au"}, "method": {"name": "r²SCAN", "program": "dft", "known_error": "Those of linear gold(I) were 11 to 38% too small, and those of square-planar gold(III) up to 1.9 mm/s off, most of all where the measured one is near zero. These runs use the DFT code's usual PAW data, as the ground state did."}, "notes": ["The hyperfine field rests on the calculated magnetic order, leaves out its orbital and dipolar parts, which can be as large, and isn't given as a value. It has hardly been tested at this nucleus, and may be several times off.", "Spin–orbit coupling is left out, which can move the gradients at and beside Au. In our tests it moved some heavy elements' by next to nothing, and Bi's in Bi₂Se₃ by over half.", "The gradients are those of the magnetic state, whose order, uneven filling of the orbitals or slight distortion can give a site a gradient or an asymmetry that the structure's symmetry forbids.", "The line was fitted to shifts from −1.47 to +2.45 mm/s, so one outside that range may be further off."], "caution": "The crystal's structure or ground state is in some doubt; see the notes after the results.", "values": {"sites": {"Au1": {"isomer_shift_mm_per_s": null, "quadrupole_splitting_mm_per_s": 3.17, "Vzz_1e21_V_per_m2": 29.9, "asymmetry": 0.03, "Vzz_axis": "towards a neighbouring Zn", "contact_hyperfine_field_T": null}, "Au2": {"isomer_shift_mm_per_s": null, "quadrupole_splitting_mm_per_s": 3.18, "Vzz_1e21_V_per_m2": 30.0, "asymmetry": 0.01, "Vzz_axis": "towards a neighbouring Zn", "contact_hyperfine_field_T": null}}}, "structure": {"cell": {"a": 9.898, "b": 4.615, "c": 8.489, "beta": 124.25}, "sites": [["Zr", "2a", 0, 0, 0], ["Zr", "4i", 0.3354, 0, 0.3315], ["Au", "4i", 0.0639, 0, 0.3899], ["Au", "4i", 0.2874, 0, 0.9425], ["Zn", "4i", 0.3875, 0, 0.7176]], "relaxed_in": "r²SCAN", "starting_structure": "a calculated one from the Alexandria database"}, "ground_state": {"method": "r²SCAN", "program": "dft", "energy_above_hull_meV_per_atom": 0, "magnetic_order": "ferrimagnetic", "kind_of_order_is_decided_in_this_method": false}, "notes_on_the_results": {"notes": ["The parameters are for atoms at rest. Velocities are for the γ ray of 77.3 keV. The splitting has the sign of eQVzz, for the ground level's tabulated quadrupole moment Q of +547 mb (Stone, IAEA, INDC(NDS)-0833, 2021). A site's number counts its element's sites in the structure's order.", "At Au1 the isomer shift comes out as +4.16 mm/s.", "At Au1 the calculation gives a contact hyperfine field of size 3.5 T.", "At Au2 the isomer shift comes out as +4.10 mm/s.", "At Au2 the calculation gives a contact hyperfine field of size 4.6 T.", "By Löwdin's projections in the DFT code, Au1's d orbitals hold 9.61 electrons, and dxy + dx²−y² − (dxz + dyz)/2 − dz² is −0.05, with z along the axis of Vzz; Au2's d orbitals hold 9.60 electrons, and dxy + dx²−y² − (dxz + dyz)/2 − dz² is −0.05, with z along the axis of Vzz. These counts move charge from anions to cations, so they compare only between sites with like neighbours, and to about 0.03 electron. A positive imbalance makes Vzz more positive, but uneven p orbitals, which aren't counted, often outweigh it.", "The isomer shift is against a source in Pt, from the density at the nucleus by a straight line that is fitted to the measured shifts of 12 sites. It misses those by nearly a fifth of their range, so the shift isn't given as a value.", "The remaining notes are on the crystal's structure and ground state.", "The magnetic order is undecided, since the lowest states are too close to rank with confidence. DFT often gives a metal weak moments that the real one lacks, so this one's may not be real."]}, "run_times": {"this_property": ["r²SCAN single point with electric field gradients (9 atoms, 2,592 k-points, spin-polarised): 5.6 min on 16 vCPUs (Intel Xeon).", "r²SCAN single point with electric field gradients on a coarser k-mesh as a check (9 atoms, 1,372 k-points, spin-polarised): 1.9 min on 16 vCPUs (Intel Xeon).", "r²SCAN single point (9 atoms, 576 k-points, spin-polarised): 52 s on 16 vCPUs (AMD EPYC).", "Together these used 2.2 vCPU-hours."]}}